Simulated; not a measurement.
{"formula": "C10H10MnN4O10", "space_group": "P2_1/c", "property": "magnetic ground state among collinear orders", "method": {"name": "r²SCAN+rVV10", "program": "dft", "known_error": "On insulators without a U in our tests, it told rightly whether a magnet has a net moment or is an antiferromagnet in 124 of 135, missed measured ordered moments by 0.4 μB on average, and gave an order to 9 of 22 that really have none. Its competing phases and elements may have used any of our builds. Put on one zero, their energies agreed within 0.13 meV per atom in nine of ten, but about one magnetic run in fifty ended in another state."}, "notes": ["The moments are spins alone, and a site's is that within a sphere whose radius is about 0.4 of its atom's shortest bond.", "This is the lowest state found from eight collinear starts.", "Without a U, the gap in r²SCAN+rVV10 of a compound with moments on an open d shell can be several times too narrow."], "caution": "Some of these results are doubtful; see the notes after them.", "values": {"magnetic_order": "ferromagnetic", "kind_of_order_is_decided_in_this_method": false, "net_moment_μB_per_formula_unit": 5.0, "magnetisation_T": 0.18, "site_moments_μB": {"Mn": 4.26}}, "structure": {"cell": {"a": 4.879, "b": 22.874, "c": 6.34, "beta": 111.04}, "sites": [["Mn", "2a", 0, 0, 0], ["C", "4e", 0.1153, 0.1715, 0.2709], ["C", "4e", 0.163, 0.1127, 0.2446], ["C", "4e", 0.2794, 0.6322, 0.4768], ["C", "4e", 0.3006, 0.2194, 0.3971], ["C", "4e", 0.4284, 0.0764, 0.3417], ["O", "4e", 0.1519, 0.0432, 0.7524], ["O", "4e", 0.2145, 0.2302, 0.8772], ["O", "4e", 0.3452, 0.5986, 0.0125], ["O", "4e", 0.4126, 0.0247, 0.2689], ["O", "4e", 0.43, 0.7054, 0.9679], ["N", "4e", 0.0859, 0.5891, 0.4106], ["N", "4e", 0.165, 0.6821, 0.3704], ["H", "4e", -0.014, 0.0593, 0.627], ["H", "4e", 0.2603, 0.7226, 0.3969], ["H", "4e", 0.2795, 0.0191, 0.6985], ["H", "4e", 0.384, 0.6614, 0.977], ["H", "4e", 0.5009, 0.6284, 0.5969]], "relaxed_in": "r²SCAN+rVV10", "starting_structure": "a measured one from the Crystallography Open Database"}, "ground_state": {"method": "r²SCAN+rVV10", "program": "dft", "energy_above_hull_meV_per_atom": 120}, "notes_on_the_results": {"notes": ["The lowest orders that were compared lie within 1 meV per magnetic atom of each other, so in this method the crystal would order only below about 10 K, if at all, unless other pairs of spins couple more strongly.", "Its volume ends 7% smaller than in the measured structure from which it began. The calculation leaves out thermal and zero-point expansion.", "The magnetic order is undecided, since the lowest states are too close to rank with confidence. One of them has opposed spins and no net moment, and the values are for another."]}}